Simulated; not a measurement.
{"formula": "CeYC2Br2", "space_group": "Cm", "property": "Bader charges", "method": {"name": "r²SCAN+rVV10, with Bader's analysis of the density", "program": "our DFT code", "known_error": "In our tests on over 100 crystals, our DFT code's and VASP's mean charges of an element differed by 0.01 e in the median, and by about 0.3 e at most, in perchlorates, where our DFT code's match a calculation with all the electrons."}, "notes": ["Sites are numbered by element in the order of the structure's list, and are given only where an element's atoms differ by 0.05 e or more.", "A Bader charge is not an oxidation state: in a salt it's usually smaller, and in an alloy it also counts how the atoms share the space.", "Our own script averages the atoms' charges, and gives any maximum of the density on a bond between two like atoms of a non-metal or metalloid to those atoms.", "Electrons between the atoms, as in an electride, count as an atom's unless the density has a maximum there.", "The remaining notes are on the crystal's structure and ground state.", "r²SCAN leaves the 4f electron of trivalent Ce at the Fermi level, which can make an insulator a metal. A partly filled 4f shell has several states in r²SCAN, and a calculation can end in one that is up to 0.1 eV per atom above the lowest.", "Without a U, r²SCAN+rVV10 can turn an insulating oxide or halide with moments into a metal.", "r²SCAN+rVV10 can give a metal moments that are too large, or that the real one lacks, and can choose the wrong order."], "caution": "The crystal's structure or ground state is in some doubt; see the notes after the results.", "structure": {"cell": {"a": 7.148, "b": 3.834, "c": 9.932, "beta": 94.25}, "sites": [["Ce", "2a", 0, 0, 0], ["Y", "2a", 0.2915, 0, 0.2982], ["C", "2a", 0.5721, 0, 0.1926], ["C", "2a", 0.7221, 0, 0.1212], ["Br", "2a", 0.313, 0, 0.8016], ["Br", "2a", 0.9676, 0, 0.4845]], "relaxed_in": "r²SCAN+rVV10", "starting_structure": "a calculated one from the Open Quantum Materials Database"}, "values": {"mean_charges_e": {"Ce": 1.74, "Y": 1.93, "C": -1.12, "Br": -0.72}, "charges_of_unlike_sites_e": {"Br1": -0.69, "Br2": -0.74}, "mean_basin_volumes_Å3": {"Ce": 19.8, "Y": 14.6, "C": 14.3, "Br": 36.3}}, "ground_state": {"method": "r²SCAN+rVV10", "program": "our DFT code", "energy_above_hull_meV_per_atom": 14, "magnetic_order": "ferromagnetic", "kind_of_order_is_decided_in_this_method": false}, "notes_on_the_results": {"notes": ["The remaining notes are on the crystal's structure and ground state.", "The crystal's relaxation moved far from the starting structure.", "The magnetic order is undecided, since the lowest states are too close to rank with confidence."]}, "run_times": {"this_property": ["Our DFT code, r²SCAN+rVV10 single point with Bader charges (6 atoms, 960 k-points, spin-polarised): 2.5 min on 16 vCPUs (Intel Xeon)."]}}